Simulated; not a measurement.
{"subject": "A step of wet etching: the Ge–O bond of Ge(OH)₃–OGe(OH)₃, attacked in water by H₂SO₄, with 3 further water molecules", "context": "The cluster is a free molecule that stands for one site of GeO₂, with no lattice to hold it. The etchant is met in hot sulfuric acid. Clusters and etchants are crossed systematically, so this needn't be a workable etch, and one step's rate isn't a film's etch rate.", "cluster_smiles": "[OH][Ge]([OH])([OH])[O:2][Ge:1]([OH])([OH])[OH]", "etchant_smiles": "[OH:3]S(O)(=O)=O", "numbered_atoms": "1 is the centre, 2 leaves it, and 3 or an atom like it attacks. Protons on N, O, S and halogens are free to move, so the names are of the starting forms.", "total_charge": 0, "method": {"search": "A learned potential (OrbMol-v2), with a correction for the solvent that we fitted to DFT, searched at random for the complexes, intermediates and saddles, with protons passing directly or by way of the other molecules. It kept only paths on which the named etchant breaks the named bond, though a water may bind the centre too, and which leave the cluster's other bonds whole. So an attack by another of the molecules, on another bond or on a capping group may be faster. Most of that search ran on a quicker network that we taught to copy the potential, which then refined the lowest. All structures are closed shells, so no path by way of radicals, or of the solid's own electrons and holes, was searched.", "structures_and_vibrations": "B3LYP-D4 in PySCF, in a C-PCM continuum of water with SMD's radii (but at least 2 Å for metals), then converged the lowest candidates, followed each saddle downhill to both its ends by relaxations in short steps, and gave the vibrations, by differences of its forces. Its basis is def2-SVP on H to F, and def2-TZVP on heavier atoms without the main groups' f functions, with diffuse functions on N, chalcogens and halogens. Every structure, vibration and energy here is from DFT or beyond. ", "energies": "Final energies are single points by PySCF, in the def2-TZVPD basis with density fitting, in SMD's continuum of water at 25 °C, with SMD18's radii for Br and I and at least 2 Å for each metal. Elements past Kr have def2's scalar-relativistic core potentials, and there is no other relativity, no spin–orbit coupling and no counterpoise correction. The second continuum is C-PCM, with 1.2 times the van der Waals radii (1.32 Å for H, and at least 2.4 Å for metals) and no surface tensions. The values in a vacuum are on the same structures. There most ions with two or more negative charges don't bind their last electrons, which only the basis holds in. CCSD(T) is a composite estimate of its basis limit in a vacuum, with ωB97M-V's solvation energy added: Hartree–Fock in quadruple zeta, MP2's correlation extrapolated from triple and quadruple zeta (both by PySCF), and Psi4's DLPNO-CCSD(T) less its local MP2 in triple zeta, with its normal cut-offs, but for a tight one on pairs and looser ones on triples. The bases are jun-cc-pV(n+d)Z for H, B to F and Al to Cl, cc-pwCVnZ for the d block, and aug-cc-pwCVnZ less its highest diffuse shell for the heavier p block, with core potentials from Cu on. The d block's outer cores and the heavier p block's d shells are correlated, and other cores are frozen. On 14 small reactions of ours, the local approximation was 0.014 eV (0.6% of their mean size) from canonical CCSD(T) on average, and at most 0.04 eV (3%), and bound every complex a little too weakly.", "charges_and_bond_orders": "Charges, Wiberg's bond orders (both in intrinsic atomic orbitals) and frontier levels are ωB97M-V's in SMD. Atoms are numbered by their lines in that point's own structure, and angles are in degrees.", "free_energies": "A free energy adds to each method's energy the zero-point and thermal terms of a rigid rotor and harmonic oscillator, with Grimme's free-rotor entropy for soft modes, at 1 mol/L. Each state is the lowest arrangement that was found for it, with no symmetry number or entropy of conformers, so values are for one bond. Changes of conformer and of hydrogen bonds, the moves of protons away from an intermediate's centre or within the reactants' and products' complexes, and a metal's uptake of water are all taken to be fast.", "barriers_and_rates": "The barrier is the largest rise in free energy along the path, from the separate reactants, their complex, or any intermediate that is reached before that rise's top. B3LYP-D4, with estimated thermal terms, judges which minima off the path are so reached. But where such a minimum seemed deep enough to raise the barrier, and its way in lay within about 30 kJ/mol of that top, ωB97M-V at 25 °C settles it for all methods. Every method's barrier is along the path that is lowest by ωB97M-V, which needn't be its own lowest. Rates are Eyring's, with no tunnelling or recrossing. The continuum is that of pure water at 25 °C at every temperature, which is a rough stand-in for a hot or concentrated bath, and its own entropy is counted in the energy. Bringing molecules together costs a gas's entropy here, so a barrier from the separate reactants probably grows too fast with temperature, by roughly 15 kJ/mol in 100 K, and these rates give no reliable activation energy."}, "known_errors": "These calculations missed their check against measurements, in every method. On 31 measured rates of molecules in water, ωB97M-V's barriers are 13 kJ/mol (17%) off on average, which is over a hundredfold in rate. It orders 49 of 53 clearly different pairs of molecules' rates rightly, but its differences are about as far off as the measured ones are large. Against 19 etch rates of Si, Ge and their compounds, each taken as one site's barrier, it's 27 kJ/mol (30%) off, and orders only 16 of 21 clear pairs rightly, so it doesn't predict selectivities. Its 22 activation energies are 30 kJ/mol (51%) too low on average. No molecule tested an oxidation, fluoride's attack on Si, or any bond of Si or Ge but Si–O, and nothing tested HfO₂, ZrO₂, a low-k film or any III–V compound but AlN. In our own tests, three new searches in place of the one, with an earlier and less thorough way of following them up, moved 102 barriers by 4 kJ/mol (6%) on average, 13 of them by over 10, and by at most 26. Converging and vibrating the structures again in a triple-zeta basis on every atom moved 21 smaller cases' barriers by 1.2 kJ/mol (1.4%) on average, and by at most 4. The forces leave out the grid's response. Adding it, on a finer grid, moved 34 structures' free energies by 0.3 kJ/mol on average (0.4% of a typical barrier), and by at most 3.", "separate_reactants": {"about": "The zero of every level is the cluster alone at 1 mol/L, and the etchant together with its waters at 1 mol/L, each in the continuum. That leaves out the coming together of HSO₄⁻ and H₃O⁺ from a dilute bath, whose free energy is +21 kJ/mol by ωB97M-V at 1 mol/L, from three waters round each.", "cluster": {"centre": "Ge6", "centre's_charge": 1.8, "centre's_neighbours": [{"atoms": "Ge6–O5", "group": "O(Ge), which leaves", "length_ang": 1.78, "bond_order": 0.73, "charge": -0.94, "hydrogen_bonds_accepted": 0}, {"atoms": "Ge6–O7", "group": "OH", "length_ang": 1.769, "bond_order": 0.79, "charge": -0.87, "hydrogen_bonds_accepted": 0, "angle_from_the_leaving_atom": 110}, {"atoms": "Ge6–O8", "group": "OH", "length_ang": 1.774, "bond_order": 0.78, "charge": -0.88, "hydrogen_bonds_accepted": 0, "angle_from_the_leaving_atom": 110}, {"atoms": "Ge6–O9", "group": "OH", "length_ang": 1.768, "bond_order": 0.79, "charge": -0.87, "hydrogen_bonds_accepted": 0, "angle_from_the_leaving_atom": 111}], "highest_filled_eV": -11.494, "lowest_empty_eV": 0.254}, "etchant_with_its_waters": {"molecules": "HSO₄⁻ + H₃O⁺ + 2 H₂O", "highest_filled_eV": -10.471, "imaginary_modes_counted_as_real_per_cm": ["7i"]}}, "mechanism": "associative: the centre takes a new group, and the bond breaks afterwards", "lowest_path_found": [{"point": "the reactants' complex", "molecules": "Ge₂H₆O₇ + HSO₄⁻ + H₃O⁺ + 2 H₂O", "free_energy_at_25_C_kJ_per_mol": {"ωB97M-V": 8.4, "PBE0-D3(BJ)": 1.2, "r²SCAN-D4": 1.7, "LC-ωPBE-D3(BJ)": 8.8, "ωB97M-V in C-PCM": 11.8}, "energy_without_thermal_terms_by_ωB97M-V_kJ_per_mol": -69.0, "centre": "Ge6", "centre's_charge": 1.79, "centre's_neighbours": [{"atoms": "Ge6–O5", "group": "O(Ge), which leaves", "length_ang": 1.796, "bond_order": 0.69, "charge": -0.92, "hydrogen_bonds_accepted": 1}, {"atoms": "Ge6–O7", "group": "OH", "length_ang": 1.784, "bond_order": 0.73, "charge": -0.83, "hydrogen_bonds_accepted": 1, "angle_from_the_leaving_atom": 107}, {"atoms": "Ge6–O8", "group": "OH", "length_ang": 1.764, "bond_order": 0.8, "charge": -0.86, "hydrogen_bonds_accepted": 0, "angle_from_the_leaving_atom": 108}, {"atoms": "Ge6–O9", "group": "OH", "length_ang": 1.751, "bond_order": 0.84, "charge": -0.86, "hydrogen_bonds_accepted": 0, "angle_from_the_leaving_atom": 114}]}, {"point": "saddle 1", "what": "Between the two ends of its descents, Ge6–O14 forms and H25 moves from O12 to O7.", "that_mode_mostly_changes": ["O12–H25", "O7–H25"], "free_energy_at_25_C_kJ_per_mol": {"ωB97M-V": 29.1, "PBE0-D3(BJ)": 20.4, "r²SCAN-D4": 14.7, "LC-ωPBE-D3(BJ)": 27.8, "ωB97M-V in C-PCM": 23.6}, "energy_without_thermal_terms_by_ωB97M-V_kJ_per_mol": -42.7, "centre": "Ge6", "centre's_charge": 1.75, "centre's_neighbours": [{"atoms": "Ge6–O5", "group": "O(Ge), which leaves", "length_ang": 1.776, "bond_order": 0.72, "charge": -0.92, "hydrogen_bonds_accepted": 0}, {"atoms": "Ge6–O7", "group": "OH", "length_ang": 1.832, "bond_order": 0.63, "charge": -0.75, "hydrogen_bonds_accepted": 1, "angle_from_the_leaving_atom": 120}, {"atoms": "Ge6–O8", "group": "OH", "length_ang": 1.849, "bond_order": 0.61, "charge": -0.82, "hydrogen_bonds_accepted": 1, "angle_from_the_leaving_atom": 93}, {"atoms": "Ge6–O9", "group": "OH", "length_ang": 1.773, "bond_order": 0.8, "charge": -0.85, "hydrogen_bonds_accepted": 0, "angle_from_the_leaving_atom": 119}, {"atoms": "Ge6–O14", "group": "O(S)", "length_ang": 2.104, "bond_order": 0.36, "charge": -0.96, "hydrogen_bonds_accepted": 0, "angle_from_the_leaving_atom": 88}], "other_changing_bonds": [{"atoms": "O7–H25", "length_ang": 1.208, "bond_order": 0.41}, {"atoms": "O12–H25", "length_ang": 1.2, "bond_order": 0.43}]}, {"point": "intermediate 1", "what": "an adduct", "molecules": "Ge₂H₇SO₁₁⁻ + H₃O⁺ + 2 H₂O", "free_energy_at_25_C_kJ_per_mol": {"ωB97M-V": 8.4, "PBE0-D3(BJ)": 4.9, "r²SCAN-D4": 0.9, "LC-ωPBE-D3(BJ)": 10.3, "ωB97M-V in C-PCM": 5.6}, "energy_without_thermal_terms_by_ωB97M-V_kJ_per_mol": -73.6, "centre": "Ge6", "centre's_charge": 1.75, "centre's_neighbours": [{"atoms": "Ge6–O5", "group": "O(Ge), which leaves", "length_ang": 1.775, "bond_order": 0.72, "charge": -0.93, "hydrogen_bonds_accepted": 0}, {"atoms": "Ge6–O7", "group": "OH", "length_ang": 1.792, "bond_order": 0.73, "charge": -0.82, "hydrogen_bonds_accepted": 1, "angle_from_the_leaving_atom": 121}, {"atoms": "Ge6–O8", "group": "OH₂", "length_ang": 2.038, "bond_order": 0.37, "charge": -0.68, "hydrogen_bonds_accepted": 0, "angle_from_the_leaving_atom": 86}, {"atoms": "Ge6–O9", "group": "OH", "length_ang": 1.775, "bond_order": 0.78, "charge": -0.86, "hydrogen_bonds_accepted": 0, "angle_from_the_leaving_atom": 116}, {"atoms": "Ge6–O14", "group": "O(S)", "length_ang": 1.928, "bond_order": 0.51, "charge": -0.94, "hydrogen_bonds_accepted": 0, "angle_from_the_leaving_atom": 95}]}, {"point": "saddle 2", "what": "Between the two ends of its descents, H27 moves from O15 to O5.", "that_mode_mostly_changes": ["O15–H27", "O5–H27"], "free_energy_at_25_C_kJ_per_mol": {"ωB97M-V": 27.9, "PBE0-D3(BJ)": 32.6, "r²SCAN-D4": 21.5, "LC-ωPBE-D3(BJ)": 33.1, "ωB97M-V in C-PCM": 19.9}, "energy_without_thermal_terms_by_ωB97M-V_kJ_per_mol": -41.7, "note": "By ωB97M-V, with the thermal terms, it lies under a neighbouring minimum, and so is no barrier from that side.", "centre": "Ge6", "centre's_charge": 1.75, "centre's_neighbours": [{"atoms": "Ge6–O5", "group": "OH(Ge), which leaves", "length_ang": 1.893, "bond_order": 0.52, "charge": -0.83, "hydrogen_bonds_accepted": 0}, {"atoms": "Ge6–O7", "group": "OH₂", "length_ang": 2.055, "bond_order": 0.38, "charge": -0.69, "hydrogen_bonds_accepted": 0, "angle_from_the_leaving_atom": 177}, {"atoms": "Ge6–O8", "group": "OH", "length_ang": 1.771, "bond_order": 0.79, "charge": -0.85, "hydrogen_bonds_accepted": 0, "angle_from_the_leaving_atom": 90}, {"atoms": "Ge6–O9", "group": "OH", "length_ang": 1.773, "bond_order": 0.79, "charge": -0.85, "hydrogen_bonds_accepted": 0, "angle_from_the_leaving_atom": 91}, {"atoms": "Ge6–O14", "group": "O(S)", "length_ang": 1.821, "bond_order": 0.62, "charge": -0.92, "hydrogen_bonds_accepted": 0, "angle_from_the_leaving_atom": 95}], "other_changing_bonds": [{"atoms": "O5–H27", "length_ang": 1.177, "bond_order": 0.44}, {"atoms": "O15–H27", "length_ang": 1.244, "bond_order": 0.38}]}, {"point": "intermediate 2", "what": "an adduct", "molecules": "Ge₂H₈SO₁₁ + 3 H₂O", "free_energy_at_25_C_kJ_per_mol": {"ωB97M-V": 28.6, "PBE0-D3(BJ)": 34.4, "r²SCAN-D4": 25.9, "LC-ωPBE-D3(BJ)": 35.7, "ωB97M-V in C-PCM": 17.3}, "energy_without_thermal_terms_by_ωB97M-V_kJ_per_mol": -47.6, "centre": "Ge6", "centre's_charge": 1.76, "centre's_neighbours": [{"atoms": "Ge6–O5", "group": "OH(Ge), which leaves", "length_ang": 1.961, "bond_order": 0.45, "charge": -0.79, "hydrogen_bonds_accepted": 0}, {"atoms": "Ge6–O7", "group": "OH₂", "length_ang": 1.996, "bond_order": 0.42, "charge": -0.69, "hydrogen_bonds_accepted": 0, "angle_from_the_leaving_atom": 178}, {"atoms": "Ge6–O8", "group": "OH", "length_ang": 1.768, "bond_order": 0.81, "charge": -0.85, "hydrogen_bonds_accepted": 0, "angle_from_the_leaving_atom": 93}, {"atoms": "Ge6–O9", "group": "OH", "length_ang": 1.769, "bond_order": 0.79, "charge": -0.85, "hydrogen_bonds_accepted": 0, "angle_from_the_leaving_atom": 89}, {"atoms": "Ge6–O14", "group": "O(S)", "length_ang": 1.816, "bond_order": 0.63, "charge": -0.92, "hydrogen_bonds_accepted": 0, "angle_from_the_leaving_atom": 93}]}, {"point": "saddle 3", "what": "Between the two ends of its descents, H21 moves from O7 to O17.", "that_mode_mostly_changes": ["O7–H21", "O17–H21"], "free_energy_at_25_C_kJ_per_mol": {"ωB97M-V": 30.6, "PBE0-D3(BJ)": 31.3, "r²SCAN-D4": 20.9, "LC-ωPBE-D3(BJ)": 32.6, "ωB97M-V in C-PCM": 22.3}, "energy_without_thermal_terms_by_ωB97M-V_kJ_per_mol": -35.5, "note": "By ωB97M-V, with the thermal terms, it lies under a neighbouring minimum, and so is no barrier from that side.", "centre": "Ge6", "centre's_charge": 1.75, "centre's_neighbours": [{"atoms": "Ge6–O5", "group": "OH(Ge), which leaves", "length_ang": 2.001, "bond_order": 0.42, "charge": -0.8, "hydrogen_bonds_accepted": 0}, {"atoms": "Ge6–O7", "group": "OH", "length_ang": 1.901, "bond_order": 0.53, "charge": -0.75, "hydrogen_bonds_accepted": 1, "angle_from_the_leaving_atom": 178}, {"atoms": "Ge6–O8", "group": "OH", "length_ang": 1.784, "bond_order": 0.76, "charge": -0.84, "hydrogen_bonds_accepted": 1, "angle_from_the_leaving_atom": 85}, {"atoms": "Ge6–O9", "group": "OH", "length_ang": 1.773, "bond_order": 0.79, "charge": -0.85, "hydrogen_bonds_accepted": 0, "angle_from_the_leaving_atom": 91}, {"atoms": "Ge6–O14", "group": "O(S)", "length_ang": 1.835, "bond_order": 0.61, "charge": -0.92, "hydrogen_bonds_accepted": 0, "angle_from_the_leaving_atom": 92}], "other_changing_bonds": [{"atoms": "O7–H21", "length_ang": 1.22, "bond_order": 0.4}, {"atoms": "O17–H21", "length_ang": 1.194, "bond_order": 0.43}]}, {"point": "intermediate 3", "what": "an adduct", "molecules": "Ge₂H₇SO₁₁⁻ + H₃O⁺ + 2 H₂O", "free_energy_at_25_C_kJ_per_mol": {"ωB97M-V": 34.0, "PBE0-D3(BJ)": 33.6, "r²SCAN-D4": 26.7, "LC-ωPBE-D3(BJ)": 39.5, "ωB97M-V in C-PCM": 34.3}, "energy_without_thermal_terms_by_ωB97M-V_kJ_per_mol": -52.0, "centre": "Ge6", "centre's_charge": 1.73, "centre's_neighbours": [{"atoms": "Ge6–O5", "group": "OH(Ge), which leaves", "length_ang": 2.03, "bond_order": 0.39, "charge": -0.8, "hydrogen_bonds_accepted": 0}, {"atoms": "Ge6–O7", "group": "OH", "length_ang": 1.784, "bond_order": 0.75, "charge": -0.83, "hydrogen_bonds_accepted": 1, "angle_from_the_leaving_atom": 86}, {"atoms": "Ge6–O8", "group": "OH", "length_ang": 1.798, "bond_order": 0.73, "charge": -0.82, "hydrogen_bonds_accepted": 2, "angle_from_the_leaving_atom": 86}, {"atoms": "Ge6–O9", "group": "OH", "length_ang": 1.798, "bond_order": 0.72, "charge": -0.81, "hydrogen_bonds_accepted": 1, "angle_from_the_leaving_atom": 89}, {"atoms": "Ge6–O13", "group": "O(S)", "length_ang": 1.915, "bond_order": 0.53, "charge": -0.93, "hydrogen_bonds_accepted": 0, "angle_from_the_leaving_atom": 178}]}, {"point": "saddle 4", "what": "Between the two ends of its descents, Ge6–O5 breaks.", "that_mode_mostly_changes": ["O5–Ge6"], "free_energy_at_25_C_kJ_per_mol": {"ωB97M-V": 28.7, "PBE0-D3(BJ)": 32.8, "r²SCAN-D4": 25.8, "LC-ωPBE-D3(BJ)": 33.5, "ωB97M-V in C-PCM": 19.7}, "energy_without_thermal_terms_by_ωB97M-V_kJ_per_mol": -42.5, "note": "By ωB97M-V, with the thermal terms, it lies under a neighbouring minimum, and so is no barrier from that side.", "centre": "Ge6", "centre's_charge": 1.76, "centre's_neighbours": [{"atoms": "Ge6–O5", "group": "OH(Ge), which leaves", "length_ang": 2.449, "bond_order": 0.17, "charge": -0.83, "hydrogen_bonds_accepted": 0}, {"atoms": "Ge6–O7", "group": "OH", "length_ang": 1.793, "bond_order": 0.71, "charge": -0.81, "hydrogen_bonds_accepted": 1, "angle_from_the_leaving_atom": 78}, {"atoms": "Ge6–O8", "group": "OH", "length_ang": 1.76, "bond_order": 0.82, "charge": -0.84, "hydrogen_bonds_accepted": 0, "angle_from_the_leaving_atom": 78}, {"atoms": "Ge6–O9", "group": "OH", "length_ang": 1.783, "bond_order": 0.77, "charge": -0.87, "hydrogen_bonds_accepted": 0, "angle_from_the_leaving_atom": 176}, {"atoms": "Ge6–O10", "group": "O(S)", "length_ang": 1.825, "bond_order": 0.62, "charge": -0.91, "hydrogen_bonds_accepted": 0, "angle_from_the_leaving_atom": 76}], "other_imaginary_modes_counted_as_real_per_cm": ["17i"]}, {"point": "the products' complex", "molecules": "GeH₃SO₇⁻ + GeH₄O₄ + H₃O⁺ + 2 H₂O", "free_energy_at_25_C_kJ_per_mol": {"ωB97M-V": 21.3, "PBE0-D3(BJ)": 14.4, "r²SCAN-D4": 14.7, "LC-ωPBE-D3(BJ)": 21.1, "ωB97M-V in C-PCM": 22.4}, "energy_without_thermal_terms_by_ωB97M-V_kJ_per_mol": -50.6, "centre": "Ge6", "centre's_charge": 1.79, "centre's_neighbours": [{"atoms": "Ge6–O5", "group": "OH(Ge), which leaves", "length_ang": 4.258, "bond_order": 0, "charge": -0.83, "hydrogen_bonds_accepted": 1}, {"atoms": "Ge6–O7", "group": "OH", "length_ang": 1.768, "bond_order": 0.77, "charge": -0.85, "hydrogen_bonds_accepted": 1}, {"atoms": "Ge6–O8", "group": "OH", "length_ang": 1.763, "bond_order": 0.81, "charge": -0.86, "hydrogen_bonds_accepted": 0}, {"atoms": "Ge6–O9", "group": "OH", "length_ang": 1.746, "bond_order": 0.85, "charge": -0.86, "hydrogen_bonds_accepted": 0}, {"atoms": "Ge6–O10", "group": "O(S)", "length_ang": 1.816, "bond_order": 0.64, "charge": -0.92, "hydrogen_bonds_accepted": 0}]}], "barrier": {"at_25_C_kJ_per_mol": {"ωB97M-V": 34.0, "PBE0-D3(BJ)": 34.4, "r²SCAN-D4": 26.7, "LC-ωPBE-D3(BJ)": 39.5, "ωB97M-V in C-PCM": 34.3}, "range_over_the_methods_kJ_per_mol": 12.8, "that_range_as_percent_of_ωB97M-V's_barrier": 38, "by_ωB97M-V_it_runs": "from the separate reactants to intermediate 3", "its_parts_by_ωB97M-V_kJ_per_mol": {"energy_in_a_vacuum": -124.7, "the_continuum": 72.7, "zero_point_energy": 19.7, "thermal_enthalpy": -5.1, "minus_T_times_entropy": 71.5}, "the_same_rise_by_the_structures'_B3LYP-D4_kJ_per_mol": 20.2}, "rates": [{"celsius": 25, "barrier_by_ωB97M-V_kJ_per_mol": 34.0, "log10_of_the_rate_per_second_with_1_mol_per_L_of_etchant_with_its_parts_together": {"ωB97M-V": 6.8, "PBE0-D3(BJ)": 6.8, "r²SCAN-D4": 8.1, "LC-ωPBE-D3(BJ)": 5.9, "ωB97M-V in C-PCM": 6.8}}, {"celsius": 80, "barrier_by_ωB97M-V_kJ_per_mol": 47.1, "log10_of_the_rate_per_second_with_1_mol_per_L_of_etchant_with_its_parts_together": {"ωB97M-V": 5.9, "PBE0-D3(BJ)": 6.0, "r²SCAN-D4": 7.0, "LC-ωPBE-D3(BJ)": 5.1, "ωB97M-V in C-PCM": 5.9}}, {"celsius": 160, "barrier_by_ωB97M-V_kJ_per_mol": 66.1, "log10_of_the_rate_per_second_with_1_mol_per_L_of_etchant_with_its_parts_together": {"ωB97M-V": 5.0, "PBE0-D3(BJ)": 5.0, "r²SCAN-D4": 5.9, "LC-ωPBE-D3(BJ)": 4.3, "ωB97M-V in C-PCM": 5.0}}], "another_path": {"mechanism": "associative: the centre takes a new group, and the bond breaks afterwards", "points": ["the reactants' complex", "saddle 1", "intermediate 1", "saddle 2", "intermediate 2", {"point": "saddle 5", "what": "Between the two ends of its descents, Ge6–O5 breaks and H21 moves from O7 to O17.", "that_mode_mostly_changes": ["O7–H21", "O17–H21"], "free_energy_at_25_C_kJ_per_mol": {"ωB97M-V": 37.9, "PBE0-D3(BJ)": 36.3, "r²SCAN-D4": 28.3, "LC-ωPBE-D3(BJ)": 39.7, "ωB97M-V in C-PCM": 30.7}, "energy_without_thermal_terms_by_ωB97M-V_kJ_per_mol": -29.7, "centre": "Ge6", "centre's_charge": 1.75, "centre's_neighbours": [{"atoms": "Ge6–O5", "group": "OH(Ge), which leaves", "length_ang": 2.107, "bond_order": 0.35, "charge": -0.8, "hydrogen_bonds_accepted": 0}, {"atoms": "Ge6–O7", "group": "OH", "length_ang": 1.885, "bond_order": 0.55, "charge": -0.75, "hydrogen_bonds_accepted": 1, "angle_from_the_leaving_atom": 176}, {"atoms": "Ge6–O8", "group": "OH", "length_ang": 1.763, "bond_order": 0.81, "charge": -0.86, "hydrogen_bonds_accepted": 0, "angle_from_the_leaving_atom": 91}, {"atoms": "Ge6–O9", "group": "OH", "length_ang": 1.771, "bond_order": 0.79, "charge": -0.85, "hydrogen_bonds_accepted": 0, "angle_from_the_leaving_atom": 88}, {"atoms": "Ge6–O14", "group": "O(S)", "length_ang": 1.833, "bond_order": 0.61, "charge": -0.92, "hydrogen_bonds_accepted": 0, "angle_from_the_leaving_atom": 88}], "other_changing_bonds": [{"atoms": "O7–H21", "length_ang": 1.222, "bond_order": 0.4}, {"atoms": "O17–H21", "length_ang": 1.19, "bond_order": 0.43}]}, "the products' complex"], "barrier_at_25_C_kJ_per_mol": {"ωB97M-V": 37.9, "PBE0-D3(BJ)": 36.3, "r²SCAN-D4": 28.3, "LC-ωPBE-D3(BJ)": 39.7, "ωB97M-V in C-PCM": 30.7}}, "net_reaction": {"about": "That bond's reaction with the neutral reagent, between separate molecules in the continuum with no explicit water, each at 1 mol/L but for water, which is pure. Against eight measured equilibria, ωB97M-V's net reactions are 28 kJ/mol (109%) too favourable for the four in which HF replaces a borate's OH, and 6 (47%) off on average for the rest.", "smiles": "O=S(=O)(O)O + [OH][Ge]([OH])([OH])[O][Ge]([OH])([OH])[OH] >> O=S(=O)(O)[O][Ge]([OH])([OH])[OH] + [OH][Ge]([OH])([OH])[OH]", "free_energy_at_25_C_kJ_per_mol": {"ωB97M-V": -2.1, "PBE0-D3(BJ)": -1.5, "r²SCAN-D4": -1.1, "LC-ωPBE-D3(BJ)": -1.6, "CCSD(T)": -1.0, "ωB97M-V in C-PCM": 6.0}, "energy_without_thermal_terms_by_ωB97M-V_kJ_per_mol": 1.5}, "starts_in_the_search": 9710, "series": ["Ge–OGe(OH)₃, with OH or F on the centre, in which what changes is the number of F groups on the centre", "Ge(OH)₃ bound to a bridge or a halogen, in which what changes is the group that leaves", "M(OH)₃–OM(OH)₃, in which what changes is the element M", "Ge(OH)₃–OGe(OH)₃ with each etchant"], "structures_ang": {"the separate cluster": ["O -1.713 0.677 0.645", "Ge -0.489 -0.357 1.429", "O 0.066 0.239 2.997", "O -1.063 -1.975 1.843", "O 0.837 -0.387 0.258", "Ge 0.955 0.186 -1.424", "O 2.352 1.255 -1.607", "O -0.570 0.955 -1.904", "O 1.410 -1.136 -2.508", "H -2.595 0.633 1.051", "H 0.411 1.146 2.950", "H -1.401 -2.460 1.071", "H 2.268 2.072 -1.087", "H -1.192 0.974 -1.143", "H 0.725 -1.821 -2.571"], "the reactants' complex": ["O 1.923 1.502 1.195", "Ge 1.733 -0.158 0.651", "O 3.279 -1.010 0.630", "O 0.687 -1.053 1.774", "O 0.989 -0.112 -0.981", "Ge -0.309 -1.117 -1.708", "O -1.856 -0.486 -1.084", "O -0.313 -0.811 -3.446", "O -0.155 -2.833 -1.391", "O 0.792 2.391 -1.993", "S -0.472 3.034 -1.262", "O -0.161 2.988 0.180", "O -0.540 4.373 -1.800", "O -1.627 2.196 -1.586", "O -1.830 -0.415 1.542", "O -1.982 2.060 1.997", "O 0.619 -3.644 1.105", "H 1.193 2.085 0.873", "H 3.918 -0.622 0.008", "H 0.702 -2.036 1.608", "H -1.902 0.489 -1.261", "H 0.523 -1.062 -3.875", "H 0.110 -3.085 -0.470", "H 0.950 1.459 -1.670", "H -1.335 2.461 1.368", "H -0.863 -0.674 1.711", "H -1.938 -0.488 0.539", "H -1.909 0.604 1.770", "H -1.670 2.302 2.884", "H -0.014 -4.210 1.576", "H 1.459 -4.130 1.112"], "intermediate 1": ["O 0.416 3.481 -1.239", "Ge -0.079 1.788 -1.074", "O 1.040 0.658 -1.853", "O -1.704 1.491 -1.742", "O -0.238 1.575 0.659", "Ge 0.206 0.335 1.849", "O 0.298 -1.391 1.375", "O -1.798 0.067 2.106", "O 0.188 0.840 3.551", "O 3.268 0.625 -0.402", "S 3.248 -0.026 0.922", "O 4.474 0.209 1.665", "O 2.900 -1.455 0.808", "O 2.106 0.646 1.741", "O 0.024 -1.739 -2.586", "O -1.265 -2.258 -0.476", "O -2.993 -0.332 -0.225", "H 0.573 3.739 -2.163", "H 1.915 0.616 -1.371", "H -1.720 1.389 -2.709", "H -2.031 -1.598 -0.452", "H -2.315 -0.081 1.257", "H 1.094 1.013 3.853", "H -2.041 -0.650 2.717", "H 1.238 -1.622 1.150", "H 0.464 -0.879 -2.359", "H 0.742 -2.370 -2.751", "H -0.644 -1.958 0.278", "H -0.742 -2.089 -1.362", "H -2.668 0.367 -0.847", "H -3.956 -0.390 -0.322"], "intermediate 2": ["O -1.169 -2.762 -0.397", "Ge -1.395 -1.546 -1.647", "O -3.067 -1.567 -2.196", "O -0.412 -1.670 -3.094", "O -0.972 0.077 -0.912", "Ge -0.898 0.771 0.920", "O -0.795 1.403 2.811", "O -0.242 2.329 0.404", "O -2.616 0.385 1.100", "O 1.439 -2.348 0.410", "S 1.632 -1.022 0.992", "O 2.426 -1.038 2.216", "O 2.088 -0.028 0.024", "O 0.186 -0.577 1.473", "O 0.108 1.817 -2.406", "O 1.438 0.912 3.967", "O 1.858 -0.217 -2.706", "H -0.244 -2.747 -0.053", "H -3.703 -1.710 -1.474", "H 0.464 -1.209 -2.996", "H 0.098 1.225 3.295", "H -0.070 2.387 -0.558", "H -2.916 0.519 2.014", "H -0.382 2.128 -3.184", "H -1.025 2.339 2.942", "H 0.854 1.260 -2.735", "H -0.613 0.755 -1.604", "H 1.309 0.545 4.855", "H 1.865 0.194 3.445", "H 2.697 -0.373 -3.165", "H 2.057 -0.231 -1.741"], "intermediate 3": ["O -3.931 2.148 -0.324", "Ge -2.259 2.141 0.215", "O -1.516 3.735 0.073", "O -2.272 1.434 1.834", "O -1.206 1.040 -0.795", "Ge 0.746 0.748 -0.319", "O 0.924 2.517 -0.467", "O 0.140 0.046 1.221", "O 0.912 -0.280 -1.785", "O 2.555 -0.383 2.336", "S 3.343 -0.416 1.094", "O 3.365 -1.778 0.512", "O 2.605 0.498 0.067", "O 4.678 0.131 1.238", "O 1.400 -2.689 -0.876", "O -2.354 -1.194 -1.218", "O -0.699 -2.489 0.581", "H -4.083 2.740 -1.080", "H -0.555 3.601 -0.100", "H -1.458 0.892 1.932", "H 1.800 2.808 -0.165", "H -1.683 0.141 -1.001", "H 0.158 -0.204 -2.393", "H 0.897 -0.110 1.839", "H 2.189 -2.401 -0.289", "H 1.206 -1.861 -1.422", "H 0.584 -2.759 -0.258", "H -1.861 -1.811 -0.629", "H -2.209 -1.523 -2.120", "H -0.478 -1.621 1.002", "H -0.938 -3.101 1.294"], "the products' complex": ["O 0.188 3.211 3.013", "Ge 0.412 1.893 1.854", "O 1.539 0.834 2.689", "O 0.976 2.501 0.270", "O -1.089 1.016 1.483", "Ge 0.559 -0.492 -2.143", "O -1.208 -0.554 -2.116", "O 1.216 -1.138 -3.646", "O 1.278 1.093 -1.999", "O 0.968 -1.647 -0.802", "S 2.243 -1.815 0.133", "O 2.720 -3.164 -0.097", "O 3.180 -0.761 -0.205", "O 1.673 -1.649 1.492", "O -2.181 -2.401 -0.321", "O -0.960 -1.541 1.720", "O -2.187 1.650 -0.893", "H -0.384 3.918 2.671", "H 1.639 -0.044 2.249", "H 1.753 3.081 0.341", "H -1.600 0.269 -1.716", "H -3.153 1.755 -0.899", "H 1.124 1.553 -1.132", "H -1.834 2.476 -1.264", "H 0.028 -1.699 1.633", "H -1.438 -1.951 0.888", "H -1.929 -3.302 -0.579", "H -1.066 -0.527 1.648", "H 0.897 -2.033 -3.847", "H -1.510 1.283 0.619", "H -1.853 -1.815 -1.046"]}, "run_times": ["search by a learned potential (OrbMol-v2) plus a model of solvation (31 atoms): 854 s on 32 vCPUs (AMD EPYC).", "convergence of saddles, with the descents to their ends, by B3LYP-D4 in C-PCM water, in PySCF, 8 runs (31 atoms): 438 to 1,432 s each on 16 vCPUs (AMD EPYC, Intel Xeon).", "relaxation of the lowest candidates by B3LYP-D4 in C-PCM water, in PySCF, 5 runs (31 atoms): 1,018 to 1,409 s each on 16 vCPUs (AMD EPYC, Intel Xeon).", "vibrations by B3LYP-D4 in C-PCM water, in PySCF, 10 runs (31 atoms): 1,083 to 1,925 s each on 32 vCPUs (AMD EPYC, Intel Xeon).", "search by a learned potential (OrbMol-v2) plus a model of solvation, 3 runs (13 to 16 atoms): 103 to 403 s each on 16 vCPUs (AMD EPYC).", "relaxation of the lowest candidates by B3LYP-D4 in C-PCM water, in PySCF, 2 runs (13 to 15 atoms): 166 to 366 s each on 8 vCPUs (AMD EPYC, Intel Xeon).", "vibrations by B3LYP-D4 in C-PCM water, in PySCF, 3 runs (13 to 16 atoms): 170 to 256 s each on 16 vCPUs (AMD EPYC, Intel Xeon).", "relaxation of the lowest candidates by B3LYP-D4 in C-PCM water, in PySCF, 3 runs (7 to 16 atoms): 51 to 214 s each on 4 vCPUs (AMD EPYC, Intel Xeon).", "search by a learned potential (OrbMol-v2) plus a model of solvation, 2 runs (7 to 9 atoms): 141 to 198 s each on 4 vCPUs (AMD EPYC, Intel Xeon).", "vibrations by B3LYP-D4 in C-PCM water, in PySCF, 2 runs (7 to 9 atoms): 86 to 126 s each on 4 vCPUs (AMD EPYC).", "def2-TZVPD single points in PySCF, in four functionals in SMD water, and in ωB97M-V also in C-PCM and a vacuum, 10 runs (31 atoms): 605 to 915 s each on 16 vCPUs (AMD EPYC, Intel Xeon).", "def2-TZVPD single points in PySCF, in four functionals in SMD water, and in ωB97M-V also in C-PCM and a vacuum, 5 runs (7 to 16 atoms): 83 to 336 s each on 4 vCPUs (AMD EPYC)."]}